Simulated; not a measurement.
{"formula": "TbOs2Si2", "space_group": "I4/mmm", "property": "optical response and colour of a metal", "method": {"name": "r²SCAN", "program": "our DFT code", "known_error": "In our tests on 21 metals, its reflectance near 633 nm missed the measured one by 4 percentage points in the median, but by 19 to 28 in copper, TiN and AuAl₂, and in an earlier test by 38 in VN."}, "notes": ["The spectrum is that of independent particles, without local fields or spin–orbit coupling. The free electrons' damping isn't calculated, but taken as 0.1 eV. The transitions between bands are smeared by 0.1 eV, and their lifetimes, which would smooth peaks and dips, are left out.", "A reflectance is a flat surface's at normal incidence, and the colour is that of its mirror reflection in daylight. They and ε are means over polarisations. The film is free-standing and has that mean ε, and the sunlight is AM1.5G. The sphere is far smaller than the wavelength, and a value for a range is a mean over photon energy.", "The 4f electrons of Tb are held in the core, so every transition from or to them is missing.", "The lowest plasmon is taken as the first energy at which ε₁ rises through zero with an ε₂ under 2, or under 5 if that zero is sharp. The strongest peak of energy loss can lie far higher. Over 8 eV ε₁ often grazes zero, so the plasmon can be many eV wide, and another zero could have counted. Its energy hasn't been tested against measurement.", "The remaining notes are on the crystal's structure and ground state.", "Tb is calculated as trivalent, with its 4f electrons held in the core, so their moment and levels are left out. Its PAW file is pslibrary's, regenerated with an added f projector that was set by agreement with VASP.", "The ground state's values with spin–orbit coupling are our DFT code's without it, plus the changes that VASP finds in r²SCAN, since our DFT code can't add it with our PAW files that hold 4f electrons in the core."], "values": {"unscreened_plasma_energy_of_free_electrons_eV": 4.84, "least_unscreened_plasma_energy_over_polarisations_eV": 4.36, "polarisation_of_plasmon_and_onset": "along c", "lowest_plasmon_eV": 20.88, "interband_onset_eV": null, "reflectance_percent": {"450 nm": 37, "550 nm": 37, "633 nm": 41, "650 nm": 44}, "permittivity_at_633_nm": {"ε1": 0.37, "ε2": 8.4}, "interband_ε2": {"0.5 eV": 46, "0.75 eV": 32, "1 eV": 23, "1.25 eV": 16, "1.5 eV": 12, "2 eV": 7.7, "3 eV": 11, "5 eV": 11}, "colour_CIELAB": {"L*": 67, "a*": 2, "b*": 1, "C*": 2}, "sunlight_absorbed_by_an_opaque_piece_percent": 47, "daylight_through_a_10_nm_film_percent": 44, "width_of_hyperbolic_range_eV": 0.0, "absorption_of_a_small_sphere_in_water_um2_per_um3": {"400 to 700 nm": 18, "700 to 1350 nm": 8.6}, "mean_interband_ε2_from_800_to_2500_nm": 24}, "structure": {"cell": {"a": 4.166, "c": 9.625}, "sites": [["Tb", "2a", 0, 0, 0], ["Os", "4d", 0, 0.5, 0.25], ["Si", "4e", 0, 0, 0.3701]], "relaxed_in": "r²SCAN", "starting_structure": "a measured one from the Crystallography Open Database"}, "ground_state": {"method": "r²SCAN", "program": "our DFT code", "energy_above_hull_meV_per_atom": 0, "magnetic_order_without_4f_moments": "none"}, "notes_on_the_results": {"notes": ["The free electrons' plasma energy is 4.84 eV (4.4 across c and 5.7 along c). The plasmon is given for light polarised along c, where the crystal conducts best. That polarisation's ε₁ first rises through zero at 2.39 eV, but with an ε₂ of 6.1 that is too damped to count as a plasmon. The lowest zero that is sharp, or has little loss, is the plasmon at 20.88 eV.", "Up to 8 eV, the mean ε₂ of the transitions between bands has local peaks of 12 at 2.9 eV, 11 at 4.8 eV and 10 at 6.2 eV. For light polarised along c, the ε₂ of the transitions between bands is already over 1 at 0.3 eV, the lowest energy that is looked at, so no onset is given. A clear window, in which it stays under 1 just above the plasmon, is looked for only where the plasmon lies under 5 eV.", "At 633 nm, by axis, ε is 2.3 + 8.8i across c and −3.6 + 7.6i along c. Depending on the polarisation, it reflects 36% across c and 50% along c, a contrast of 14 points.", "Between 0.5 and 5 eV, a small sphere of it in water absorbs with its most prominent peak at 3.16 eV, where its cross-section for each volume is 23 μm² per μm³ and ε is 2.4 + 10i for the polarisation that absorbs most. By 5 eV that cross-section has risen further, to 38. The sphere's plasmon needs ε₁ near −3.5 and a small ε₂.", "From 1.64 eV to 2.39 eV, ε₁ is negative for one polarisation and positive for another, and that is the widest of several such stretches. But to count as hyperbolic it has to be larger in size than ε₂ in both, and no such range is 0.05 eV wide. Within that stretch it comes nearest at 2.00 eV, where ε is 3.3 + 8.2i across c and −3.1 + 7.5i along c."]}, "run_times": {"this_property": ["Our DFT code, r²SCAN single point with independent-particle optics (5 atoms, 864 k-points, 41 empty bands): 2.3 min on 4 vCPUs (AMD EPYC)."]}}